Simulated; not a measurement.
{"material": "amorphous Ge₅₀Si₁₁Te₃₉", "nominal_atomic_percent": {"Ge": 50.0, "Si": 11.0, "Te": 39.0}, "how_its_cells_were_made": "A learned potential (a NEP) cooled 6 melts of about 100 atoms (starting temperature 1200 K) at 0.7 K/ps, under 0.3 GPa, and another, PET-MAD, annealed them. VASP, in r²SCAN+rVV10 without spin, then relaxed each glass's atoms and volume at 0 K. The melts were cooled under a load, which was chosen to bring six trial glasses near their measured densities. So fast a quench leaves more disorder than a real glass has, and the composition may really crystallise or unmix.", "cell": "Number 6 of 6. One cell's values scatter about the glass's.", "atoms_in_the_cell": {"Ge": 50, "Si": 11, "Te": 39}, "structure": {"method": "A learned potential's quench, last relaxed in r²SCAN+rVV10 by our DFT code.", "cubic_cell_side_angstrom": 14.252, "positions_angstrom": {"Ge": [[12.94, 14.1, 11.81], [10.92, 1.89, 0.37], [11.06, 14.01, 13.35], [4.4, 1.58, 1.86], [13.0, 2.87, 1.45], [0.79, 10.87, 9.86], [0.33, 7.09, 9.24], [1.55, 6.44, 5.62], [1.32, 4.74, 3.77], [7.61, 4.18, 7.08], [11.54, 7.93, 13.56], [9.18, 7.97, 4.72], [7.35, 3.75, 4.39], [6.0, 5.19, 0.61], [2.33, 0.76, 2.96], [9.6, 7.86, 2.29], [0.86, 8.0, 13.01], [2.81, 11.19, 13.43], [10.26, 11.14, 3.24], [14.25, 4.39, 14.21], [0.14, 10.31, 7.57], [1.48, 8.65, 10.73], [1.51, 13.23, 4.56], [11.88, 10.23, 12.4], [7.98, 9.08, 0.8], [8.54, 11.39, 13.22], [6.82, 8.38, 5.14], [7.72, 11.49, 2.3], [7.81, 14.21, 2.76], [9.55, 0.08, 8.8], [2.5, 0.16, 7.83], [12.9, 11.92, 6.37], [3.89, 5.82, 9.25], [1.06, 2.98, 12.47], [5.91, 5.95, 7.74], [1.89, 5.06, 1.37], [3.93, 3.79, 0.77], [8.62, 1.97, 1.38], [12.95, 11.84, 10.74], [9.07, 7.91, 13.02], [5.92, 2.92, 9.79], [5.47, 0.39, 0.01], [10.67, 8.05, 8.29], [12.37, 1.89, 10.55], [13.31, 6.32, 12.95], [2.51, 10.0, 6.77], [2.37, 13.42, 12.28], [3.75, 8.05, 10.18], [4.66, 4.48, 11.19], [2.33, 12.78, 9.84]], "Si": [[13.32, 5.66, 10.64], [9.31, 0.25, 4.59], [1.83, 5.68, 8.01], [4.07, 0.81, 12.4], [4.29, 9.51, 8.39], [7.78, 4.17, 1.97], [14.15, 3.5, 10.44], [3.43, 3.09, 12.72], [6.03, 5.95, 12.53], [0.63, 0.65, 12.95], [13.16, 8.25, 7.73]], "Te": [[7.2, 2.18, 13.43], [0.22, 10.35, 13.93], [11.34, 11.98, 8.66], [0.03, 0.05, 6.48], [2.61, 2.74, 4.76], [6.71, 8.77, 7.81], [13.31, 7.08, 5.5], [5.9, 1.35, 4.05], [5.95, 10.62, 4.13], [8.47, 3.03, 9.42], [0.15, 0.54, 1.28], [5.99, 7.58, 1.84], [3.08, 11.84, 1.81], [10.88, 3.23, 12.35], [11.09, 5.66, 9.57], [5.4, 6.11, 5.11], [0.85, 3.33, 8.1], [4.78, 11.7, 9.48], [9.39, 9.77, 11.15], [11.47, 1.84, 8.11], [8.12, 13.66, 6.6], [11.14, 11.69, 0.29], [9.9, 2.69, 4.62], [9.98, 6.12, 6.32], [3.53, 12.44, 6.12], [2.77, 7.31, 0.39], [8.37, 5.81, 11.61], [2.88, 8.52, 4.65], [10.27, 10.12, 5.68], [5.55, 0.48, 10.42], [5.82, 12.05, 0.1], [5.41, 8.42, 12.17], [13.08, 3.88, 3.87], [9.94, 5.38, 1.59], [8.95, 13.76, 11.92], [4.98, 3.06, 7.38], [11.44, 13.52, 3.68], [0.5, 11.39, 3.1], [12.13, 8.4, 1.84]]}}, "density": {"method": "The volume that VASP's r²SCAN+rVV10 gave after the learned potential's quench.", "known_error": "It was about 4% under the measured density in 32 chalcogenide glasses and films.", "g_per_cm3": 5.11}, "thermal_conductivity": {"method": "Calculated by the harmonic theory of Allen and Feldman, in r²SCAN+rVV10 without spin, by our plane-wave PAW DFT code. That relaxed the cell's atoms again at its volume, to 0.003 eV/Å, and found its force constants by perturbation theory, at 300 eV and Γ. They were interpolated to 4×4×4 wavevectors. The long-ranged forces of the Born charges are left out in this cell, where the filled and empty levels at that k-point, which may be a defect's, lie within 0.5 eV, and the levels there are smeared by 0.05 eV. A mode's diffusivity sums its couplings to the others by the heat flux, and we gave that sum's delta function a Gaussian's standard deviation of 0.4 meV, which is four spacings of the lower half of the modes. The modes have Bose–Einstein statistics, and the structure is frozen at every temperature. Anharmonicity, the long free paths of sound waves, any electrons' heat and a film's interfaces are left out.", "known_error": "It usually reads low, and it failed its check on changes. For about 35 chalcogenide glasses and films at room temperature, it gave a median of about 0.75 of the measured value, and 0.6 to 1.15 for eight in ten. Most bulk selenides read about 0.7, as did Ge₂Sb₂Te₅, the best-measured film, while one laboratory's films and two Te-rich glasses mostly read high. It followed the changes among bulk Ge–Ga–Se glasses, but among like tellurides it did worse than assuming none. Other temperatures are unchecked, and many such glasses soften or crystallise below 600 K.", "at_300_k_w_per_m_k": 0.18, "along_x_y_and_z_at_300_k_w_per_m_k": [0.177, 0.19, 0.174], "by_temperature_w_per_m_k": {"100 K": 0.161, "150 K": 0.172, "200 K": 0.177, "250 K": 0.179, "300 K": 0.18, "400 K": 0.181, "500 K": 0.182, "600 K": 0.182}}, "run_times": ["r²SCAN+rVV10 relaxation, perturbation theory and Allen–Feldman sums in our DFT code (100 atoms): 649 s on 16 vCPUs (AMD EPYC)."]}